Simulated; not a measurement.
{"formula": "Y6MoO12", "space_group": "R-3", "property": "surface energy and band edges", "of": {"face": "(1 1 -2 0)", "termination": "Y, with O at 0.26 Å beneath it as cut"}, "method": {"name": "r²SCAN on a slab, with HSE06 for the band edges that are marked so", "program": "dft", "known_error": "In our tests on ten faces, ionisation energies were on average 0.4 eV off in HSE06 and 0.8 in r²SCAN, and up to 1.1 and 1.7 too low (MgO), and seven faces' affinities 0.3 and 0.4 eV off on average, and up to 0.9 and 1.2; the surface energy is untested."}, "notes": ["The cut breaks 22.9 Y–O (2.22 to 2.67 Å) bonds per nm², for the two new faces together.", "The slab is bare and stoichiometric. A learned potential (PET-OMat) chose its cut and starting positions, from which r²SCAN relaxed it, with its middle held. A reconstruction may have been missed.", "The remaining notes are on the crystal's structure and ground state.", "The gap in r²SCAN is typically 20 to 30% too narrow, by our tests."], "values": {"surface_energy_J_per_m2": 1.28, "ionisation_energy_eV": 4.26, "electron_affinity_eV": 1.63, "ionisation_energy_hse06_eV": 4.92, "electron_affinity_hse06_eV": 1.27, "gap_at_face_eV": 2.63, "tensile_surface_stress_averaged_over_directions_N_per_m": 0.7, "outer_atoms_move_out_from_slab_middle_A": {"Y": -0.23}}, "structure": {"cell": {"a": 9.75, "c": 9.326}, "sites": [["Y", "18f", 0.0424, 0.2551, 0.6439], ["Mo", "3a", 0, 0, 0], ["O", "18f", 0.032, 0.2235, 0.4003], ["O", "18f", 0.0382, 0.1828, 0.888]], "relaxed_in": "r²SCAN", "starting_structure": "a calculated one from the Materials Cloud three-dimensional crystals database, as copied in the data set Massive Atomic Diversity", "slab": {"atoms": 95, "thickness_A": 24.4, "surface_cell": {"a": 6.43, "b": 8.39, "gamma": 103.3}}}, "ground_state": {"method": "r²SCAN", "program": "dft", "energy_above_hull_meV_per_atom": 0, "magnetic_order": "none"}, "run_times": {"this_property": ["The learned potential PET-OMat, first guess at the structure, which DFT may not use (19 atoms): 11 s on 4 vCPUs (AMD EPYC).", "The learned potential PET-OMat, screening and relaxations of candidate slabs, 3 runs (at most 128 atoms): from 2.1 min (1 face) to 8.1 min (15 faces) on 16 vCPUs (AMD EPYC), summing to 13 min.", "r²SCAN relaxation in a fixed cell, 6 runs (cell with vacuum): from 64 s (76 atoms, 4 k-points, 6 steps) to 36 min (171 atoms, 3 k-points, 8 steps) on 16 vCPUs, summing to 63 min.", "r²SCAN single point, 9 runs (cell with vacuum): from 14 s (76 atoms, 4 k-points) to 3.3 min (171 atoms, 4 k-points) on 16 vCPUs, summing to 12 min.", "r²SCAN single point, 3 runs (19 atoms): from 9 s (52 k-points) to 22 s (72 k-points) on 4 vCPUs (AMD EPYC), summing to 41 s.", "r²SCAN single point with band energies, 3 runs (cell with vacuum): from 1.7 min (114 atoms, 9 k-points, bands at 6 k-points) to 11 min (171 atoms, 4 k-points, bands at 11 k-points) on 16 vCPUs, summing to 19 min.", "r²SCAN single point with band energies (19 atoms, 54 k-points, bands at 1 k-point): 11 s on 4 vCPUs (Intel Xeon).", "HSE06 single point with band energies (19 atoms, 54 k-points, bands at 4 k-points): 1.7 min on 16 vCPUs (AMD EPYC).", "HSE06 single point, 2 runs (4 k-points, cell with vacuum): 7.0 min (57 atoms) and 11 min (76 atoms) on 16 vCPUs (AMD EPYC).", "HSE06 single point (114 atoms, 2 k-points, cell with vacuum): 17 min on 32 vCPUs (AMD EPYC).", "Together these used 43 vCPU-hours.", "These runs were for 3 cuts of its faces together."]}}